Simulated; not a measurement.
{"formula": "C15H14N4O", "space_group": "P-1", "property": "refractive index and optical absorption", "method": {"name": "r²SCAN+rVV10 by independent particles, moved to HSE06's gap, without excitons, local fields, phonons or spin–orbit coupling", "program": "dft", "known_error": "In our tests on three crystals of molecules or rare-gas atoms the refractive index was 6 to 9% too high, partly because their relaxed cells are denser than the measured ones."}, "notes": ["Local fields, which are strong in a molecule or a molecular ion, would lower the index most along its bonds, and can halve the birefringence, though they hardly changed a carbonate's.", "The onsets rest on HSE06's gap, which is too narrow in such crystals, and leave out excitons, which lower a real edge and so take back much of that error, or reverse it. In our two tests, that gap lay 0.3 and 0.4 eV above the measured edge of absorption.", "Coordinates of k are in the reciprocal axes of the conventional cell.", "The remaining notes are on the crystal's structure and ground state.", "In a crystal of molecules, the gap in r²SCAN+rVV10 was typically 35 to 45% narrower than by G₀W₀ in our tests."], "structure": {"cell": {"a": 6.492, "b": 9.189, "c": 10.799, "alpha": 100.27, "beta": 100.74, "gamma": 96.55}, "sites": [["C", "2i", 0.0293, 0.404, 0.1189], ["C", "2i", 0.0288, 0.5471, 0.1869], ["C", "2i", 0.0267, 0.1298, 0.7602], ["C", "2i", 0.0257, 0.241, 0.5737], ["C", "2i", 0.0637, 0.3119, 0.4751], ["C", "2i", 0.1245, 0.1023, 0.8783], ["C", "2i", 0.1505, 0.2482, 0.7068], ["C", "2i", 0.1592, 0.4052, 0.7883], ["C", "2i", 0.1716, 0.9503, 0.2982], ["C", "2i", 0.1755, 0.8417, 0.4751], ["C", "2i", 0.16, 0.6951, 0.9267], ["C", "2i", 0.2525, 0.4123, 0.465], ["C", "2i", 0.3479, 0.5048, 0.8356], ["C", "2i", 0.3486, 0.6488, 0.9042], ["C", "2i", 0.3726, 0.2095, 0.7023], ["H", "2i", 0.1358, 0.7049, 0.7083], ["H", "2i", 0.1761, 0.3687, 0.0999], ["H", "2i", 0.1762, 0.6248, 0.2205], ["H", "2i", 0.1604, 0.8077, 0.9782], ["H", "2i", 0.2096, 0.4873, 0.4], ["H", "2i", 0.2432, 0.0604, 0.1586], ["H", "2i", 0.3284, 0.4802, 0.5594], ["H", "2i", 0.368, 0.3471, 0.4292], ["H", "2i", 0.3582, 0.0969, 0.6465], ["H", "2i", 0.4355, 0.0919, 0.301], ["H", "2i", 0.4648, 0.2142, 0.799], ["H", "2i", 0.4594, 0.2857, 0.6563], ["H", "2i", 0.4969, 0.4711, 0.82], ["H", "2i", 0.4964, 0.7253, 0.9397], ["O", "2i", 0.2793, 0.935, 0.4148], ["N", "2i", 0.112, 0.7307, 0.6199], ["N", "2i", 0.2115, 0.0832, 0.9771], ["N", "2i", 0.2639, 0.826, 0.5918], ["N", "2i", 0.2831, 0.0523, 0.2526]], "relaxed_in": "r²SCAN+rVV10", "starting_structure": "a measured one from the Crystallography Open Database"}, "values": {"refractive_index_at_long_wavelengths": 1.77, "electronic_permittivity": 3.15, "refractive_index_at_589_nm": 1.82, "refractive_index_at_589_nm_by_polarisation": {"at 46° from b": 1.69, "at 32° from c": 1.79, "at 43° from a": 1.96}, "birefringence_at_long_wavelengths": 0.234, "birefringence_at_589_nm": 0.262, "abbe_number": 25, "onset_of_direct_absorption_at_1_per_μm_eV": 4.48, "onset_above_band_gap_eV": 0.03, "onset_of_direct_absorption_at_10_per_μm_eV": 4.61, "direct_absorption_at_589_nm_per_μm": 0, "efficiency_of_an_ideal_solar_cell_0.5_μm_thick_by_direct_absorption_percent": 0.0}, "ground_state": {"method": "r²SCAN+rVV10", "program": "dft", "energy_above_hull_meV_per_atom": 225, "magnetic_order": "none"}, "notes_on_the_results": {"notes": ["Every transition is moved up by 0.86 eV, which makes the least direct gap 4.46 eV, as in HSE06. That is also its band gap, to within 0.02 eV.", "The transition across r²SCAN+rVV10's least direct gap, at a point near k = (0.09, 0.29, −0.56), is weak: its Kane energy 2|p|²/m is 0.05 eV, as a mean over polarisations. The first transition at that point whose mean Kane energy is 1 eV or more lies 0.89 eV higher.", "Some polarisation reaches 1 per μm at 4.46 eV, and at 5.17 eV all of them do, a spread of 0.71 eV. The first polarisation lies at 54° from a and the last at 6° from b, 58° apart.", "Up to 11 eV, the mean ε₂, smoothed by 0.1 eV, has peaks of 1.8 at 4.7 eV, 2.9 at 5.3 eV, 6.5 at 6.2 eV and 2.6 at 8.4 eV.", "The remaining notes are on the crystal's structure and ground state.", "Its volume ends 6% smaller than in the measured structure from which it began. The calculation leaves out thermal and zero-point expansion."]}, "run_times": {"this_property": ["HSE06 single point with band energies (68 atoms, 12 k-points, bands at 8 k-points): 41 s on 32 vCPUs (Intel Xeon).", "r²SCAN+rVV10 single point with independent-particle optics (68 atoms, 36 k-points, 18-point k-mesh for the optics, 255 bands, k·p interpolation between the k-points): 79 s on 16 vCPUs (Intel Xeon).", "r²SCAN+rVV10 single point with independent-particle optics (68 atoms, 36 k-points, 1 k-point for the optics, 100 empty bands): 51 s on 16 vCPUs (Intel Xeon).", "Together these used 57 vCPU-minutes."]}}